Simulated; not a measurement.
{"formula": "Cu2ZnGeTe2S2", "space_group": "C2", "property": "a calculation that gave no result", "of": {"calculation": "a switching path"}, "method": {"name": "a switching path, for the crystal as relaxed in r²SCAN", "program": "The DFT code for the ground state"}, "notes": ["The remaining notes are on the crystal's structure and ground state.", "r²SCAN puts Cu's and Ag's filled d levels too high, so such a compound's gap is typically 0.6 to 1.1 eV too narrow, and can close."], "structure": {"cell": {"a": 12.555, "b": 5.648, "c": 5.645, "beta": 115.85}, "sites": [["Cu", "4c", 0.2497, 0, 0.3055], ["Zn", "2a", 0, 0.5293, 0], ["Ge", "2b", 0, 0.964, 0.5], ["Te", "4c", 0.1364, 0.2413, 0.8805], ["S", "4c", 0.1242, 0.7493, 0.378]], "relaxed_in": "r²SCAN", "starting_structure": "a calculated one from the Open Quantum Materials Database"}, "ground_state": {"method": "r²SCAN", "program": "dft", "energy_above_hull_meV_per_atom": 58, "magnetic_order": "none"}, "notes_on_the_results": {"notes": ["The polarisation would be the change from a reference, a non-polar structure halfway to the reversed crystal, and each one that DFT was given couldn't be relaxed, or changed too far as it relaxed. The search found only far references, which take a large shear, or a shift of over 1.2 Å for some atom or 0.56 Å as a root mean square. A real crystal may well not switch by so long a route. Of six far references that were found, DFT was given only the one that a learned potential, PET-OMat, chose after relaxing each itself. No value here is the potential's."]}, "run_times": {"this_calculation": ["The learned potential PET-OMat, screening of polarisation-switching paths (8 atoms, 6 paths): 28 s on 4 vCPUs (AMD EPYC).", "r²SCAN relaxation (8 atoms, 120 k-points, 22 steps): 53 s on 4 vCPUs (AMD EPYC).", "r²SCAN relaxation, 2 runs (8 atoms, 7 steps): 14 s (288 k-points) and 19 s (560 k-points) on 16 vCPUs (AMD EPYC).", "Together these used 14 vCPU-minutes."]}}